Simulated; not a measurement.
{"formula": "V6AlAs", "space_group": "Pm-3", "property": "orbital make-up of the electronic states", "method": {"name": "r²SCAN, with Löwdin's projections of the states", "program": "our DFT code", "known_error": "In our tests on 61 crystals, our DFT code and VASP agreed within 0.05 eV on a centre and 1 point on a share nine times in ten, but another choice of orbitals often changes a share by 10 to 60% of itself, and typically moves a centre by 0.1 eV, or by 0.3 for an early metal's d and 0.7 for a metal's p."}, "notes": ["Our DFT code projects the states on free atoms' orbitals, made orthogonal by Löwdin's method, and our own script averages over energy, so counts and shares are approximate.", "A shell's centre is the mean energy of the middle 80% of its filled states, over all its element's atoms, and its marks are the means around their 10% and 90% points. Its count includes its share of the bonds, so a formally empty shell has one too.", "Energies are from the Fermi level, and states are counted down to −17 eV. A shell may have gaps between its marks, so its centre is a mean and needn't be a level. Weight in a distant band can pull a mark far out, and the centre too.", "Densities of states are of both spins, and are converged to about 5%, except beside narrow peaks and in dips. Those at the Fermi level are averaged over about 0.1 eV, so beside a steep edge they take in its tail.", "The rest of the states lies in shells that aren't named, such as most elements' outer s, or in no orbital, as between the atoms. Most metals' empty p shells aren't projected on, so their neighbours' counts and shares take in part of that weight."], "caution": "The crystal's structure or ground state is in some doubt; see the notes after the results.", "values": {"filled_shells": {"V 3d": {"electrons_per_atom": 4.0, "centre_eV": -1.44, "lower_mark_eV": -3.8, "upper_mark_eV": -0.2}, "Al 3p": {"electrons_per_atom": 2.6, "centre_eV": -2.54, "lower_mark_eV": -4.8, "upper_mark_eV": -0.8}, "As 4s": {"electrons_per_atom": 1.5, "centre_eV": -12.47, "lower_mark_eV": -12.7, "upper_mark_eV": -9.5}, "As 4p": {"electrons_per_atom": 3.8, "centre_eV": -4.72, "lower_mark_eV": -6.0, "upper_mark_eV": -2.1}}, "states_at_the_fermi_level_per_eV_per_atom": 1.24, "mean_states_per_eV_per_atom_in_ranges_from_the_fermi_level": {"−1.5 to 0 eV": 1.22, "−0.3 to 0 eV": 1.45, "0 to 0.3 eV": 0.9, "0 to 1.5 eV": 0.65}, "shares_at_the_fermi_level_percent": {"V 3d": 87, "Al 3p": 4, "As 4p": 1, "the rest": 8}, "states_at_the_fermi_level_per_eV_per_atom_of_its_element": {"V 3d": 1.44, "Al 3p": 0.37, "As 4s": 0.014, "As 4p": 0.085}}, "structure": {"cell": {"a": 4.746}, "sites": [["V", "6f", 0.2524, 0, 0.5], ["Al", "1a", 0, 0, 0], ["As", "1b", 0.5, 0.5, 0.5]], "relaxed_in": "r²SCAN", "starting_structure": "a calculated one, made by putting other elements into a structure from the Materials Project or the Crystallography Open Database and relaxing it with the learned potential PET-OMat"}, "ground_state": {"method": "r²SCAN", "program": "our DFT code", "energy_above_hull_meV_per_atom": 50, "magnetic_order": "ferromagnetic", "kind_of_order_is_decided_in_this_method": false}, "notes_on_the_results": {"notes": ["Within 1.5 eV of the Fermi level the density of states, per eV and atom and averaged over about 0.1 eV, is highest (1.54) at −0.20 eV. It stays above half of that from −2.43 to +0.18 eV, which reaches beyond those 1.5 eV. Within 1.5 eV of the Fermi level it is lowest (0.38) at +0.40 eV.", "The remaining notes are on the crystal's structure and ground state.", "The magnetic order is undecided, since the lowest states are too close to rank with confidence. DFT often gives a metal weak moments that the real one lacks, so this one's may not be real."]}, "run_times": {"this_property": ["Our DFT code, r²SCAN single point with density of states (8 atoms, 8×8×8 k-mesh, 14×14×14 k-mesh for the density of states, spin-polarised): 19 s on 16 vCPUs (AMD EPYC)."]}}